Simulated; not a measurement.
{"layers_of": "O", "formula": "O", "series": "Only the coverage changes.", "face": "Ti₅Si₃(0001)", "about": "Part of a network of reactions for the thermal atomic layer deposition of Ti5Si3 on itself. The slab was cut from the crystal at rev-vdW-DF2's lattice (a = 7.444, c = 5.105 Å), and is 7.7 Å thick, with its lowest 53% of atoms held and Si and Ti outermost. In rev-vdW-DF2 it had the lowest surface energy of 13 endings of 3 low-index faces that aren't polar, each in its smallest cell, at chemical potentials midway between those of the film's equilibria with its two neighbouring solids. It's a magnet in rev-vdW-DF2, with up to 0.3 μB on an atom, and the learned potentials that proposed its structures take no spin. In rev-vdW-DF2's tests of this slab with Cl, CO and an adatom, a finer k-mesh than the energies' moved an energy of adsorption by up to 0.005 eV (0.2%), and more held layers by 0.08 eV (3.8%), where the percentages are of those energies' mean size. The moments lie in the slab's held underside, and the calculated crystal has none. They vary by a few μB a cell with the method and the k-mesh, at little cost in energy. r²SCAN+rVV10 would make the clean slab a stronger magnet, and 10 meV an atom lower than without spin, but that state isn't used.", "method": "Plane-wave PAW DFT in our DFT code. rev-vdW-DF2 made the structures and vibrations, from starts that learned potentials proposed, and r²SCAN+rVV10, optB88-vdW and RPBE are single points on those structures. optB88-vdW is close kin to rev-vdW-DF2, so their agreement shows little. RPBE has no dispersion, so it binds large fragments too weakly, to the slab and to each other. A star marks what is adsorbed. Energies are electronic, with no zero-point energy unless they say so. PET-MAD ran with D3 dispersion. The slab is Ti54Si36, with its lowest 48 atoms held, in a cell of 1.44 nm² by 22.5 Å, with a dipole correction. Its k-mesh is 2×2 shifted for structures and 3×3 shifted for energies, which are extrapolated from a Gaussian smearing of 0.2 eV. Each energy had a search for lower electronic states. rev-vdW-DF2's also tested for a magnet, and the other methods have spin only where it found one. Each layer is the lowest that was found with every copy whole and touching the slab, and with no atom of the slab over about 1.8 Å from its site. It has to repeat with the cell, so an order that doesn't fit is missed. Copies may not come within bonding distance, of about 1.25 single bonds, except by metal, Si or B atoms, or as bare P. Nothing here tests a layer against breaking up, or against a compound of the film.", "known_errors": ["Against 9 binding energies of H, O and small molecules on Ru, Rh and Ir, derived from measurements, the mean absolute error was 0.33 eV (29% of the mean size) in rev-vdW-DF2, 0.49 (43%) in r²SCAN+rVV10, 0.33 (29%) in optB88-vdW and 0.29 (25%) in RPBE. In rev-vdW-DF2, all of them were too strong. RPBE's error is mostly that of NH₃ and two alkanes, which it binds too weakly or not at all. In rev-vdW-DF2, 7 differences between them of over 0.2 eV (0.61 on average) were 25% off, and 100% had the right sign. So rev-vdW-DF2 missed our pass mark (0.2 eV and 25%, with differences under 50% off and 85% right in sign). Trends between faces are barely tested. No measured case had a halogen, a precursor or a large ligand, or was on Mo or a compound.", "Against the 7 densest layers seen in vacuum on Ru and Rh, the mean absolute error was 0.10 of a layer (17% of the mean size) in rev-vdW-DF2, 0.14 (23%) in r²SCAN+rVV10, 0.10 (17%) in optB88-vdW and 0.08 (14%) in RPBE. Ours end where one more molecule binds by under 30 kT, partly at assumed temperatures, and Cl's and Br's were 56% and 31% too dense in rev-vdW-DF2, though slow sticking may limit the measured ones. Against 2 measured falls of binding with coverage on Ru, the mean absolute error was 0.18 eV (41% of the mean size) in rev-vdW-DF2, 0.15 (34%) in r²SCAN+rVV10, 0.18 (40%) in optB88-vdW and 0.07 (16%) in RPBE. So rev-vdW-DF2 met our pass mark (20% in the layers, and 0.2 eV and 50% in the falls). No measured case was of a large ligand, or on Mo or a compound.", "For 42 random fragments and faces, a search twice as long from another seed differed by 0.010 eV a copy on average over 216 counts (4% of their mean change with coverage), and 0.24 at worst, where no atom of the slab had moved by over 0.8 Å. Where one had, it was 0.037 eV a copy on average over 69 counts (11% of their mean change with coverage), and 0.23 at worst.", "In 54 random cases with no spin in the narrower cells, VASP's r²SCAN+rVV10 gave the changes in a copy's mean energy with coverage within 0.011 eV of this program's on average (2.4% of their mean size), and 0.05 eV at worst."], "search": "At each count the learned potential PET-MAD began 64 to 128 relaxations, of ordered and random arrangements and of changes to the lowest. Another learned potential also ranked the lowest, with short anneals. DFT relaxed up to 4 of each count, and a lower one may exist.", "reaction": "½ O2(g) → O*", "how_to_read": "A further copy's energy is the mean for those added since the row before. Structures have z from the clean slab's highest atom. Only the last listed copy vibrates, with everything else still, and it needn't be a typical one.", "clean_face_in_rev-vdW-DF2": {"sides_Å": [[12.89, 0.0], [-6.45, 11.17]], "repeats_of_its_smallest_cell": 3, "work_function_eV": 4.54, "highest_atoms_Å": "Ti 4.30 7.44 -1.13; Ti 4.30 0.00 -1.13; Ti -2.15 3.72 -1.13; Ti 2.15 3.72 -1.13; Ti -4.30 7.44 -1.14; Ti 8.60 0.00 -1.13; Ti 0.00 5.57 -0.20; Ti 6.45 9.29 -0.20; Ti 6.45 1.84 -0.20; Ti 4.82 4.66 -0.20; Ti -1.62 8.38 -0.20; Ti 11.27 0.94 -0.21; Ti 1.63 8.38 -0.20; Ti 1.63 0.94 -0.20; Ti 8.08 4.66 -0.20; Si 0.00 2.87 0.00; Si 6.45 6.60 0.00; Si 0.00 10.32 0.00; Si 2.49 6.01 0.00; Si -3.96 9.73 0.00; Si 8.94 2.28 0.00; Si 3.96 9.73 0.00; Si 3.96 2.28 0.00; Si -2.49 6.01 0.00"}, "layers": [{"copies": 1, "per_nm²": 0.7, "each_further_copy_eV": {"r²SCAN+rVV10": -5.86, "optB88-vdW": -5.72, "RPBE": -5.04, "signs": "agree"}, "in_rev-vdW-DF2": {"copies_by_their_bonds": {"O to 3 Ti": 1}, "bonds_to_the_slab_Å": {"O–Ti": "1.93"}, "work_function_eV": 4.51, "moment_of_the_cell_μB": {"clean": 2.07, "with_it": 3.07}, "largest_move_of_a_slab_atom_Å": 0.23, "the_last_copy's_wavenumbers_cm-1": "400 402 430", "structure_Å": "O -6.45 11.17 0.71"}}, {"copies": 3, "per_nm²": 2.1, "each_further_copy_eV": {"rev-vdW-DF2": -5.55, "r²SCAN+rVV10": -5.72, "optB88-vdW": -5.57, "RPBE": -4.9, "range": "0.82 eV, 15% of their mean size (0.17 eV without RPBE)", "signs": "agree"}, "mean_of_all_copies_eV": {"rev-vdW-DF2": -5.6, "r²SCAN+rVV10": -5.76, "optB88-vdW": -5.62, "RPBE": -4.95}, "in_rev-vdW-DF2": {"copies_by_their_bonds": {"O to 3 Ti": 3}, "bonds_to_the_slab_Å": {"O–Ti": "1.93"}, "to_the_nearest_other_copy_Å": "7.44", "work_function_eV": 4.42, "moment_of_the_cell_μB": {"clean": 2.07, "with_it": 1.19}, "largest_move_of_a_slab_atom_Å": 0.18, "the_last_copy's_wavenumbers_cm-1": "405 407 427", "structure_Å": "O 0.00 7.44 0.76; O 6.45 11.17 0.76; O 6.45 3.72 0.76"}}, {"copies": 9, "per_nm²": 6.3, "each_further_copy_eV": {"rev-vdW-DF2": -4.36, "r²SCAN+rVV10": -4.44, "optB88-vdW": -4.46, "RPBE": -3.65, "range": "0.81 eV, 19% of their mean size (0.10 eV without RPBE)", "signs": "agree"}, "mean_of_all_copies_eV": {"rev-vdW-DF2": -4.77, "r²SCAN+rVV10": -4.88, "optB88-vdW": -4.85, "RPBE": -4.08}, "in_rev-vdW-DF2": {"copies_by_their_bonds": {"O to 1 Si and 2 Ti": 5, "O to 6 Ti": 3, "O to 3 Ti": 1}, "bonds_to_the_slab_Å": {"O–Si": "1.70 to 1.80", "O–Ti": "1.91 to 2.27"}, "to_the_nearest_other_copy_Å": "2.44 to 3.38", "copies_under_a_slab_atom": 3, "mean_bader_charge_e": -1.37, "work_function_eV": 4.77, "moment_of_the_cell_μB": {"clean": 2.07, "with_it": 1.21}, "largest_move_of_a_slab_atom_Å": 0.33, "the_last_copy_is_bonded": "O to 1 Si and 2 Ti", "the_last_copy's_wavenumbers_cm-1": "233 424 574", "structure_Å": "O -1.43 6.63 0.97; O -0.08 1.55 0.96; O 0.00 7.42 -1.38; O 6.41 3.75 0.88; O 0.00 0.01 -1.37; O 3.95 6.02 0.68; O -5.07 10.30 0.95; O 6.46 3.72 -1.56; O 5.71 0.45 0.66"}}, {"copies": 12, "per_nm²": 8.3, "each_further_copy_eV": {"rev-vdW-DF2": -3.81, "r²SCAN+rVV10": -3.96, "optB88-vdW": -3.87, "RPBE": -3.28, "range": "0.68 eV, 18% of their mean size (0.15 eV without RPBE)", "signs": "agree"}, "mean_of_all_copies_eV": {"rev-vdW-DF2": -4.53, "r²SCAN+rVV10": -4.65, "optB88-vdW": -4.6, "RPBE": -3.88}, "in_rev-vdW-DF2": {"copies_by_their_bonds": {"O to 1 Si and 2 Ti": 9, "O to 6 Ti": 3}, "bonds_to_the_slab_Å": {"O–Si": "1.67 to 1.77", "O–Ti": "1.93 to 2.23"}, "to_the_nearest_other_copy_Å": "2.64 to 2.90", "copies_under_a_slab_atom": 3, "mean_bader_charge_e": -1.4, "work_function_eV": 5.0, "moment_of_the_cell_μB": {"clean": 2.07, "with_it": 1.03}, "largest_move_of_a_slab_atom_Å": 0.33, "the_last_copy_is_bonded": "O to 1 Si and 2 Ti", "the_last_copy's_wavenumbers_cm-1": "346 429 556", "structure_Å": "O 3.95 6.21 0.62; O 0.01 7.43 -1.39; O 6.49 5.41 0.94; O 0.01 -0.02 -1.38; O -5.09 10.26 0.98; O -1.55 6.67 0.93; O 5.53 0.38 0.62; O -0.09 1.53 0.98; O 6.42 3.71 -1.35; O 7.84 2.89 0.94; O -0.92 4.07 0.60; O 4.96 2.94 0.92"}}, {"copies": 15, "per_nm²": 10.4, "each_further_copy_eV": {"rev-vdW-DF2": -3.91, "r²SCAN+rVV10": -4.09, "optB88-vdW": -3.97, "RPBE": -3.31, "range": "0.78 eV, 20% of their mean size (0.18 eV without RPBE)", "signs": "agree"}, "mean_of_all_copies_eV": {"rev-vdW-DF2": -4.41, "r²SCAN+rVV10": -4.54, "optB88-vdW": -4.48, "RPBE": -3.77}, "in_rev-vdW-DF2": {"copies_by_their_bonds": {"O to 1 Si and 2 Ti": 12, "O to 6 Ti": 3}, "bonds_to_the_slab_Å": {"O–Si": "1.65 to 1.75", "O–Ti": "1.90 to 2.22"}, "to_the_nearest_other_copy_Å": "2.44 to 2.90", "copies_under_a_slab_atom": 3, "mean_bader_charge_e": -1.4, "work_function_eV": 5.19, "moment_of_the_cell_μB": {"clean": 2.07, "with_it": 0.87}, "largest_move_of_a_slab_atom_Å": 0.37, "the_last_copy_is_bonded": "O to 1 Si and 2 Ti", "the_last_copy's_wavenumbers_cm-1": "364 438 537", "structure_Å": "O 3.96 6.21 0.61; O 4.96 10.32 0.98; O 0.00 7.44 -1.42; O 6.47 5.42 0.90; O 12.88 -0.03 -1.38; O -1.45 6.75 0.99; O -0.80 4.13 0.60; O 5.67 0.41 0.63; O -5.06 10.31 0.99; O -0.03 1.59 0.97; O -2.43 9.78 0.61; O 4.96 2.95 0.90; O 6.42 3.73 -1.36; O 9.70 4.69 0.60; O 7.87 2.83 0.90"}}, {"copies": 18, "per_nm²": 12.5, "each_further_copy_eV": {"rev-vdW-DF2": -3.86, "r²SCAN+rVV10": -4.06, "optB88-vdW": -3.92, "RPBE": -3.29, "range": "0.77 eV, 20% of their mean size (0.20 eV without RPBE)", "signs": "agree"}, "mean_of_all_copies_eV": {"rev-vdW-DF2": -4.32, "r²SCAN+rVV10": -4.46, "optB88-vdW": -4.38, "RPBE": -3.69}, "in_rev-vdW-DF2": {"copies_by_their_bonds": {"O to 1 Si and 2 Ti": 15, "O to 6 Ti": 3}, "bonds_to_the_slab_Å": {"O–Si": "1.66 to 1.76", "O–Ti": "1.88 to 2.28"}, "to_the_nearest_other_copy_Å": "2.43 to 2.84", "copies_under_a_slab_atom": 3, "mean_bader_charge_e": -1.39, "work_function_eV": 5.37, "moment_of_the_cell_μB": {"clean": 2.07, "with_it": 0.88}, "largest_move_of_a_slab_atom_Å": 0.34, "the_last_copy_is_bonded": "O to 1 Si and 2 Ti", "the_last_copy's_wavenumbers_cm-1": "363 397 565", "structure_Å": "O 0.11 9.15 0.92; O 5.10 2.89 0.93; O 3.19 8.42 0.64; O 6.48 3.74 -1.38; O -2.48 9.75 0.61; O 3.31 0.93 0.58; O 4.95 10.46 1.02; O 0.00 7.45 -1.41; O 9.90 4.58 0.56; O 6.58 5.28 0.95; O -1.33 6.62 0.94; O 0.03 1.62 0.98; O 0.00 0.03 -1.37; O 5.72 7.84 0.63; O 3.90 6.03 0.61; O -5.11 10.29 0.99; O 0.93 4.18 0.65; O 7.97 2.74 0.94"}}, {"copies": 21, "per_nm²": 14.6, "mean_of_all_copies_eV": {"rev-vdW-DF2": -4.27, "r²SCAN+rVV10": -4.42, "optB88-vdW": -4.34, "RPBE": -3.65}, "in_rev-vdW-DF2": {"copies_by_their_bonds": {"O to 1 Si and 2 Ti": 16, "O to 6 Ti": 2, "O to 2 Si and 2 Ti": 1, "O to 1 Si and 1 Ti": 1, "O to 5 Ti": 1}, "bonds_to_the_slab_Å": {"O–Si": "1.64 to 1.80", "O–Ti": "1.84 to 2.23"}, "to_the_nearest_other_copy_Å": "2.43 to 2.89", "copies_under_a_slab_atom": 3, "mean_bader_charge_e": -1.4, "work_function_eV": 5.33, "moment_of_the_cell_μB": {"clean": 2.07, "with_it": 0.94}, "largest_move_of_a_slab_atom_Å": 1.29, "the_last_copy_is_bonded": "O to 1 Si and 2 Ti", "the_last_copy's_wavenumbers_cm-1": "324 549 667", "structure_Å": "O 4.97 2.96 0.90; O 6.44 3.74 -1.40; O 3.99 6.14 0.58; O 9.79 4.40 0.52; O 3.23 8.62 0.48; O 7.55 0.58 0.68; O -2.43 9.80 0.59; O -1.46 6.54 0.91; O 5.06 10.45 0.96; O -5.07 10.26 0.97; O 1.37 6.60 0.87; O 3.29 0.94 0.52; O 0.85 4.07 0.49; O 9.80 1.51 2.25; O -0.04 7.42 -1.38; O 0.11 1.62 1.07; O 0.09 9.20 0.87; O -6.35 11.14 -1.47; O 6.52 5.38 0.92; O 7.66 2.97 1.18; O 5.71 7.91 0.54"}}, {"copies": 26, "per_nm²": 18.1, "mean_of_all_copies_eV": {"rev-vdW-DF2": -4.19, "r²SCAN+rVV10": -4.35, "optB88-vdW": -4.27, "RPBE": -3.57}, "in_rev-vdW-DF2": {"copies_by_their_bonds": {"O to 1 Si and 2 Ti": 19, "O to 6 Ti": 2, "O to 5 Ti": 1, "O to 4 Ti": 1, "O to 1 Si and 1 Ti": 1, "O to 1 Si and 3 Ti": 1, "O to 2 Si": 1}, "bonds_to_the_slab_Å": {"O–Si": "1.60 to 1.73", "O–Ti": "1.85 to 2.37"}, "to_the_nearest_other_copy_Å": "2.29 to 2.82", "copies_under_a_slab_atom": 5, "mean_bader_charge_e": -1.4, "work_function_eV": 5.31, "moment_of_the_cell_μB": {"clean": 2.07, "with_it": 0.69}, "largest_move_of_a_slab_atom_Å": 1.59, "the_last_copy_is_bonded": "O to 1 Si and 2 Ti", "the_last_copy's_wavenumbers_cm-1": "308 535 647", "structure_Å": "O 3.20 8.60 0.49; O -5.22 10.40 0.96; O -3.65 7.99 0.55; O 3.88 6.01 0.76; O -6.32 11.01 -1.56; O -2.50 9.98 0.56; O 6.49 3.69 -1.33; O 1.29 6.63 1.08; O 0.63 1.86 1.78; O 4.95 3.04 0.94; O -0.67 1.84 -0.50; O 7.72 3.14 1.18; O -1.49 6.58 0.84; O 3.14 1.11 0.52; O 10.24 1.94 1.91; O 8.01 0.75 0.71; O 0.02 9.09 0.88; O 9.39 2.24 -0.67; O -0.04 7.46 -1.39; O -0.48 4.08 0.78; O 5.63 0.41 0.44; O 1.99 4.26 2.06; O 9.85 4.41 0.43; O 6.56 5.45 0.88; O 4.99 10.57 1.00; O 5.62 7.92 0.51"}}, {"copies": 27, "per_nm²": 18.8, "mean_of_all_copies_eV": {"rev-vdW-DF2": -4.21, "r²SCAN+rVV10": -4.37, "optB88-vdW": -4.31, "RPBE": -3.62}, "in_rev-vdW-DF2": {"copies_by_their_bonds": {"O to 1 Si and 2 Ti": 16, "O to 5 Ti": 2, "O to 2 Si": 2, "O to 4 Ti": 2, "O to 1 Si and 1 Ti": 2, "O to 6 Ti": 1, "O to 1 Si and 3 Ti": 1, "O to 2 Si and 2 Ti": 1}, "bonds_to_the_slab_Å": {"O–Si": "1.60 to 1.77", "O–Ti": "1.81 to 2.34"}, "to_the_nearest_other_copy_Å": "2.32 to 2.81", "copies_under_a_slab_atom": 6, "mean_bader_charge_e": -1.41, "work_function_eV": 5.25, "moment_of_the_cell_μB": {"clean": 2.07, "with_it": 0.91}, "largest_move_of_a_slab_atom_Å": 1.54, "the_last_copy_is_bonded": "O to 1 Si and 2 Ti", "the_last_copy's_wavenumbers_cm-1": "364 495 637", "structure_Å": "O -2.58 9.72 0.83; O 5.45 0.43 0.44; O 4.96 3.10 1.00; O -5.19 10.47 0.92; O 0.37 1.80 1.75; O -6.33 11.04 -1.61; O 1.68 4.15 2.14; O -0.79 1.84 -0.58; O -4.59 8.15 2.08; O 6.57 3.56 -1.45; O 0.15 9.10 0.93; O 3.78 5.76 1.57; O -0.66 4.07 0.71; O 7.76 0.53 0.49; O 4.91 10.59 0.91; O 7.54 3.20 1.10; O 5.73 5.69 -0.54; O 6.99 5.73 1.76; O 5.88 7.97 0.77; O 1.29 6.59 1.07; O 10.09 2.10 1.91; O -0.06 7.48 -1.36; O 9.29 2.27 -0.63; O -1.54 6.61 0.88; O 3.37 8.35 0.35; O 9.63 4.47 0.58; O 3.11 1.16 0.44"}}, {"copies": 28, "per_nm²": 19.4, "mean_of_all_copies_eV": {"rev-vdW-DF2": -4.12, "r²SCAN+rVV10": -4.28, "optB88-vdW": -4.22, "RPBE": -3.52}, "in_rev-vdW-DF2": {"copies_by_their_bonds": {"O to 1 Si and 2 Ti": 17, "O to 1 Si and 3 Ti": 2, "O to 1 Si and 1 Ti": 2, "O to 5 Ti": 2, "O to 2 Si": 2, "O to 4 Ti": 1, "O to 6 Ti": 1, "O to 2 Si and 2 Ti": 1}, "bonds_to_the_slab_Å": {"O–Si": "1.63 to 1.90", "O–Ti": "1.78 to 2.38"}, "to_the_nearest_other_copy_Å": "2.35 to 2.76", "copies_under_a_slab_atom": 7, "mean_bader_charge_e": -1.39, "work_function_eV": 5.38, "moment_of_the_cell_μB": {"clean": 2.07, "with_it": 0.85}, "largest_move_of_a_slab_atom_Å": 1.54, "the_last_copy_is_bonded": "O to 1 Si and 1 Ti", "the_last_copy's_wavenumbers_cm-1": "237 596 665", "structure_Å": "O 0.50 1.92 1.78; O 1.36 6.74 1.07; O 4.92 3.07 1.06; O 3.22 1.13 0.48; O -1.32 6.80 0.88; O -0.70 1.91 -0.50; O 3.29 8.48 0.45; O -5.19 10.63 0.87; O 5.28 5.87 -0.60; O 9.63 3.34 0.26; O 0.07 7.48 -1.41; O 10.19 1.76 1.98; O 0.15 9.18 1.18; O 6.74 5.59 1.31; O 5.57 7.94 0.55; O 5.82 0.41 0.39; O 4.98 10.57 0.95; O 9.10 6.01 0.58; O -6.36 11.06 -1.55; O 7.50 3.05 1.35; O 6.59 3.73 -1.32; O -2.57 9.73 0.57; O 8.02 0.51 1.79; O -4.94 8.22 0.49; O 8.19 1.60 -0.47; O -0.65 4.18 0.76; O 1.59 4.30 2.29; O 3.74 5.81 2.07"}}], "denser_layers": "With 29 copies PET-MAD's relaxations left no such layer: two copies came within bonding distance (20 starts); one of the slab's atoms left its site (12 starts). DFT didn't try that count. ", "unevenness": "In rev-vdW-DF2 these counts lie above patches of a thinner and a denser layer: 12 (0.34 eV a cell), 15 (0.41 eV a cell), 18 (0.61 eV a cell), 21 (0.54 eV a cell), 26 (0.89 eV a cell). Either the copies gather into islands, or the denser layer rebuilds the face, or the cell or the search missed a lower arrangement.", "whether_the_methods_agree_on_further_copies": {"margin_eV": 0.05, "on_each_member's_sign": {"agree": 6, "disagree": 0}, "on_each_pair's_order": {"agree": 12, "disagree": 0, "too_close_to_tell": 3}}, "doubts": ["Some of these results are doubtful; see the notes after them."], "notes_on_the_results": {"doubts": ["The layer of 1 has no spin in r²SCAN+rVV10, which would make the slab a stronger magnet. Its energy includes rev-vdW-DF2's change with spin less the clean slab's, of -0.03 eV.", "The layer of 1 had the program's warning on its electronic state: unconfirmed state.", "The layer of 3 has no spin in r²SCAN+rVV10, which would make the slab a stronger magnet. Its energy includes rev-vdW-DF2's change with spin less the clean slab's, of 0.00 eV.", "The layer of 9 has no spin in r²SCAN+rVV10, which would make the slab a stronger magnet. Its energy includes rev-vdW-DF2's change with spin less the clean slab's, of 0.00 eV.", "The layer of 12 has no spin in r²SCAN+rVV10, which would make the slab a stronger magnet. Its energy includes rev-vdW-DF2's change with spin less the clean slab's, of 0.00 eV.", "The layer of 12 had the program's warning on its electronic state: unconfirmed state.", "The layer of 15 has no spin in r²SCAN+rVV10, which would make the slab a stronger magnet. Its energy includes rev-vdW-DF2's change with spin less the clean slab's, of 0.00 eV.", "The layer of 15 had the program's warning on its electronic state: unconfirmed state.", "The layer of 18 has no spin in r²SCAN+rVV10, which would make the slab a stronger magnet. Its energy includes rev-vdW-DF2's change with spin less the clean slab's, of 0.01 eV.", "The layer of 18 had the program's warning on its electronic state: unconfirmed state.", "The layer of 21 has no spin in r²SCAN+rVV10, which would make the slab a stronger magnet. Its energy includes rev-vdW-DF2's change with spin less the clean slab's, of 0.01 eV.", "The layer of 26 has no spin in r²SCAN+rVV10, which would make the slab a stronger magnet. Its energy includes rev-vdW-DF2's change with spin less the clean slab's, of 0.02 eV.", "The layer of 27 has no spin in r²SCAN+rVV10, which would make the slab a stronger magnet. Its energy includes rev-vdW-DF2's change with spin less the clean slab's, of 0.01 eV.", "The layer of 28 has no spin in r²SCAN+rVV10, which would make the slab a stronger magnet. Its energy includes rev-vdW-DF2's change with spin less the clean slab's, of 0.01 eV.", "The layer of 28 had the program's warning on its electronic state: unconfirmed state.", "With 21, 26, 27, 28 in the cell, atoms of the slab move by up to 1.6 Å, which the listed structures don't show. So those energies include a lifting of atoms or a rebuilding of the face, which wasn't searched for itself. They can lie several eV a cell above the lowest, so no further copy's energy is listed between such a row and the next."]}, "run_times": ["a search for a fragment's layers with the learned potential PET-MAD (120 atoms): 7,703 s on 16 vCPUs (Intel Xeon).", "anneals by molecular dynamics, and relaxations with a learned potential, and not DFT, 10 runs (91 to 118 atoms): 121 to 160 s each on one shared H100.", "relaxations with a learned potential, and not DFT, 10 runs (91 to 118 atoms): 1 to 3 s each on one shared H100.", "rev-vdW-DF2 relaxation of a slab in our DFT code, 36 runs (90 to 118 atoms): 296 to 1,423 s each on 16 vCPUs (AMD EPYC, Intel Xeon).", "rev-vdW-DF2 single point on a slab in our DFT code, with a search for lower electronic states, 16 runs (90 to 118 atoms): 50 to 2,598 s each on 16 vCPUs (AMD EPYC, Intel Xeon).", "r²SCAN+rVV10 single point on a slab in our DFT code, with a search for lower electronic states, 11 runs (90 to 118 atoms): 187 to 775 s each on 16 vCPUs (AMD EPYC, Intel Xeon).", "optB88-vdW single point on a slab in our DFT code, with a search for lower electronic states, 4 runs (90 to 99 atoms): 1,231 to 2,395 s each on 16 vCPUs (Intel Xeon).", "RPBE single point on a slab in our DFT code, with a search for lower electronic states, 4 runs (90 to 99 atoms): 799 to 2,838 s each on 16 vCPUs (AMD EPYC, Intel Xeon).", "rev-vdW-DF2 force constants of an adsorbate by finite differences in our DFT code, 10 runs (91 to 118 atoms): 233 to 1,080 s each on 16 vCPUs (AMD EPYC, Intel Xeon).", "rev-vdW-DF2 single point on a slab in our DFT code, with a search for lower electronic states, 7 runs (102 to 118 atoms): 778 to 3,685 s each on 32 vCPUs (AMD EPYC, Intel Xeon).", "optB88-vdW single point on a slab in our DFT code, with a search for lower electronic states, 7 runs (102 to 118 atoms): 345 to 1,290 s each on 32 vCPUs (AMD EPYC, Intel Xeon).", "RPBE single point on a slab in our DFT code, with a search for lower electronic states, 7 runs (102 to 118 atoms): 753 to 2,012 s each on 32 vCPUs (AMD EPYC, Intel Xeon)."]}